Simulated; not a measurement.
{"step": "H2* + F* → HF* + H*", "face": "HfSi(210)", "about": "Part of a network of reactions for the thermal atomic layer deposition of HfSi on itself. The slab was cut from the crystal at rev-vdW-DF2's lattice (a = 6.878, b = 3.778, c = 5.234 Å), and is 6.0 Å thick, with its lowest 42% of atoms held and Si outermost. In rev-vdW-DF2 it had the lowest surface energy of 39 endings of 9 low-index faces that aren't polar, each in its smallest cell, at chemical potentials midway between those of the film's equilibria with its two neighbouring solids. In rev-vdW-DF2's tests of this slab with Cl, CO and an adatom, a finer k-mesh than the energies' moved an energy of adsorption by up to 0.004 eV (0.2%), a wider cell (where the site was the same) by 0.009 eV (0.5%), and more held layers by 0.07 eV (4.1%), where the percentages are of those energies' mean size.", "method": "Plane-wave PAW DFT in our DFT code. rev-vdW-DF2 made the structures and vibrations, from starts that learned potentials proposed, and r²SCAN+rVV10, optB88-vdW and RPBE are single points on those structures. optB88-vdW is close kin to rev-vdW-DF2, so their agreement shows little, and RPBE has no dispersion, so it binds large fragments too weakly. A star marks what is adsorbed. Each fragment is alone in its cell on a clean face, where a film that grows is crowded and rough. Energies are electronic, with no zero-point energy unless they say so. The slab is Hf24Si24, with its lowest 20 atoms held, in a cell of 1.07 nm² by 22.5 Å, with a dipole correction. Its k-mesh is 2×2 shifted for structures and 3×3 for energies, which are extrapolated from a Gaussian smearing of 0.2 eV. Each energy had a search for lower electronic states. rev-vdW-DF2's also tested for a magnet, and the other methods have spin only where it found one. Wavenumbers are with the slab held still, so by the reduced mass the stretch of a bond to one of its atoms is too low, by up to about half where that atom is much the lighter. Reactants and products are each at their lowest found, and apart, from runs that aren't among those timed here. For a metal complex that any cycle doses, a whole silane, H2, O2, O3 and N2O, that is only among the forms in which it lands from the gas. Atoms count as bonded within 1.22 times the sum of their covalent radii plus 0.1 Å, and hollows of different stacking aren't told apart.", "search": "The learned potential PET-MAD began 18 scans and 40 guesses with the bonds half made, and refined the lowest, which it also tried at 24 other places. Another learned potential climbed from 32 copies of the lowest tops. DFT tried 3 of the lowest paths, and a lower one may exist. Moves between sites and conformers are taken to be faster than the step. One calculator jumped between all these structures, which is the likely cause of any warning on its trajectory's energy.", "known_errors": ["Against 15 barriers of small molecules on Ru, Rh, Ir and NiAl, derived from measurements (three are those of functionals that match molecular beams, one of them RPBE), the mean absolute error was 0.41 eV (46% of the mean size) in rev-vdW-DF2, 0.50 (55%) in r²SCAN+rVV10, 0.35 (39%) in optB88-vdW and 0.16 (18%) in RPBE. On average rev-vdW-DF2 put the 7 from the gas 0.56 eV (77%) too low, the 5 splittings on the surface 0.29 eV (31%) too low and the 3 recombinations 0.28 eV (22%) too high. In rev-vdW-DF2, 29 differences between them of over 0.2 eV (0.87 on average) were 58% off, and 86% had the right sign. So rev-vdW-DF2 missed our pass mark (0.2 eV and 25%, with differences under 50% off and 85% right in sign). RPBE met it. Trends between faces are barely tested. No measured case had a halogen, a precursor or a large ligand, or was on Mo or a silicide.", "A random 162 steps were searched again on PET-MAD alone, about three times as hard and from another seed. In rev-vdW-DF2 its top was over 0.1 eV lower (about 14% of a typical barrier) in 24, and that much higher in 11. Only 10 of the lower ones were converged saddles that lead to the products, and those were at most 0.5 eV lower.", "As a test of the program alone, VASP made r²SCAN+rVV10 single points on the same structures for 1099 steps of smaller fragments without spin. Its barriers differed from our DFT code's by a mean 0.004 eV (0.6% of their mean size), and by at most 0.03."], "outcome": "The top is a saddle that was converged on DFT's forces, with a negative curvature along its mode. DFT relaxations from its two sides gave the structures before and after it. Those could stop at 0.05 eV/Å, so either may be a shelf and no true minimum.", "top_above_the_reactants_eV": {"rev-vdW-DF2": 1.62, "r²SCAN+rVV10": 1.67, "optB88-vdW": 1.72, "RPBE": 1.71, "range": "0.10 eV, 6% of their mean size (0.10 eV without RPBE)"}, "reaction_energy_eV": {"rev-vdW-DF2": 1.28, "r²SCAN+rVV10": 1.27, "optB88-vdW": 1.4, "RPBE": 1.32, "range": "0.13 eV, 10% of their mean size (0.13 eV without RPBE)", "signs": "agree"}, "rates": {"about": "By transition-state theory, at kT/h over the highest in free energy of the top and the two sides, with no tunnelling, diffusion or count of equivalent paths. Where two fragments meet, a constant is per site, and is to be multiplied by both coverages. The adsorbate's atoms vibrate harmonically on a rigid slab, with imaginary modes and those under 50 cm⁻¹ raised to that, which understates the entropy of what is loosely bound.", "°C": [200, 300, 400], "forward": {"rev-vdW-DF2_zero_point_change_to_the_top_eV": -0.06, "rev-vdW-DF2_prefactor_over_the_top_at_300_°C_per_s": "1.5e+12", "log10_rate_constant_per_s": {"rev-vdW-DF2": [-4.4, -1.6, 0.5], "r²SCAN+rVV10": [-5.0, -2.0, 0.1], "optB88-vdW": [-5.5, -2.4, -0.3], "RPBE": [-5.4, -2.3, -0.2], "range": [1.1, 0.8, 0.8], "range_without_RPBE": [1.1, 0.8, 0.8]}}, "backward": {"rev-vdW-DF2_zero_point_change_to_the_top_eV": -0.06, "rev-vdW-DF2_prefactor_over_the_top_at_300_°C_per_s": "3.5e+12", "log10_rate_constant_per_s": {"rev-vdW-DF2": [9.5, 10.0, 10.4], "r²SCAN+rVV10": [8.8, 9.5, 9.9], "optB88-vdW": [9.7, 10.2, 10.6], "RPBE": [9.0, 9.7, 10.1], "range": [0.9, 0.7, 0.7], "range_without_RPBE": [0.9, 0.7, 0.7]}}}, "in_rev-vdW-DF2": {"apart": {"H2*": "H to 1 Hf (×2)", "F*": "F to 1 Hf", "HF*": "F to 1 Hf", "H*": "H to 2 Hf"}, "along_the_path": {"before": {"eV_against_the_top_on_the_structures_mesh": -1.53, "parting_H1–H2_Å": 0.81, "forming_H2–F3_Å": 2.76, "bonded": "H to 1 Hf (×2); F to 1 Hf"}, "top": {"eV_against_the_top_on_the_structures_mesh": 0.0, "parting_H1–H2_Å": 1.35, "forming_H2–F3_Å": 1.04, "bonded": "H to 1 Hf; F to 1 Hf"}, "after": {"eV_against_the_top_on_the_structures_mesh": -0.28, "parting_H1–H2_Å": 3.65, "forming_H2–F3_Å": 0.99, "bonded": "H to 2 Hf; F to 1 Hf"}}, "at_the_top": {"bonds_to_the_slab_Å": {"H1–Hf(s)": [2.04], "F3–Hf(s)": [2.28]}, "own_bonds_Å": {"H2–F3": 1.04}, "bader_charge_e": -0.67, "bader_charges_e": {"H1": -0.52, "H2": 0.59, "F3": -0.74}, "work_function_eV": {"clean": 4.4, "with_it": 4.5}, "d_band_centre_of_the_bonded_atoms_when_clean_eV": 1.42, "largest_move_of_a_slab_atom_Å": 0.27, "wavenumbers_cm-1": "536i 134 157 284 650 750 909 1165 1954", "structure_Å": "H1 0.00 0.00 0.86; H2 -0.91 0.84 1.38; F3 -1.73 1.41 1.69; Hf(s) 0.66 0.97 -0.82; Hf(s) -2.35 2.35 -0.29"}}, "run_times": ["a search for a fragment's poses with the learned potential PET-MAD (50 atoms): 146 s on 16 vCPUs (AMD EPYC).", "a search for a step's saddles with the learned potential PET-MAD (51 atoms): 1,021 s on 16 vCPUs (Intel Xeon).", "rev-vdW-DF2 search for a saddle and its ends in our DFT code, with the learned potential PET-MAD choosing the steps, 2 runs (51 atoms): 483 to 653 s each on 16 vCPUs (AMD EPYC).", "rev-vdW-DF2 relaxation of a slab in our DFT code (48 atoms): 69 s on 16 vCPUs (Intel Xeon).", "rev-vdW-DF2 single point on a slab in our DFT code, with a search for lower electronic states, 3 runs (48 to 51 atoms): 25 to 605 s each on 16 vCPUs (Intel Xeon).", "r²SCAN+rVV10 single point on a slab in our DFT code, with a search for lower electronic states, 2 runs (48 to 51 atoms): 90 to 166 s each on 16 vCPUs (AMD EPYC, Intel Xeon).", "optB88-vdW single point on a slab in our DFT code, with a search for lower electronic states, 2 runs (48 to 51 atoms): 36 to 50 s each on 16 vCPUs (AMD EPYC).", "RPBE single point on a slab in our DFT code, with a search for lower electronic states, 2 runs (48 to 51 atoms): 24 to 51 s each on 16 vCPUs (AMD EPYC, Intel Xeon).", "searches for saddles and their ends with a learned potential, and not DFT (51 atoms): 24 s on one shared H100.", "rev-vdW-DF2 force constants of an adsorbate by finite differences in our DFT code (51 atoms): 426 s on 16 vCPUs (Intel Xeon)."]}